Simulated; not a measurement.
{"formula": "Sc2AuN", "space_group": "Cmcm", "property": "Mössbauer parameters", "of": {"nucleus": "197Au"}, "method": {"name": "r²SCAN", "program": "dft", "known_error": "Those of linear gold(I) were 11 to 38% too small, and those of square-planar gold(III) up to 1.9 mm/s off, most of all where the measured one is near zero. These runs use the DFT code's usual PAW data, as the ground state did."}, "notes": ["The hyperfine field rests on the calculated magnetic order, leaves out its orbital and dipolar parts, which can be as large, and isn't given as a value. It has hardly been tested at this nucleus, and may be several times off.", "Spin–orbit coupling is left out, which can move the gradients at and beside Au. In our tests it moved some heavy elements' by next to nothing, and Bi's in Bi₂Se₃ by over half.", "The gradients are those of the magnetic state, whose order, uneven filling of the orbitals or slight distortion can give a site a gradient or an asymmetry that the structure's symmetry forbids.", "The line was fitted to shifts from −1.47 to +2.45 mm/s, so one outside that range may be further off."], "caution": "The crystal's structure or ground state is in some doubt; see the notes after the results.", "values": {"sites": {"Au": {"isomer_shift_mm_per_s": null, "quadrupole_splitting_mm_per_s": 2.23, "Vzz_1e21_V_per_m2": 20.7, "asymmetry": 0.29, "Vzz_axis": "along a", "contact_hyperfine_field_T": null}}}, "structure": {"cell": {"a": 3.181, "b": 17.088, "c": 4.561}, "sites": [["Sc", "4c", 0, 0.1039, 0.25], ["Sc", "4c", 0, 0.2879, 0.25], ["Au", "4c", 0, 0.4531, 0.25], ["N", "4c", 0, 0.7022, 0.25]], "relaxed_in": "r²SCAN", "starting_structure": "a calculated one from the Alexandria database"}, "ground_state": {"method": "r²SCAN", "program": "dft", "energy_above_hull_meV_per_atom": 122, "magnetic_order": "ferromagnetic", "kind_of_order_is_decided_in_this_method": false}, "notes_on_the_results": {"notes": ["The parameters are for atoms at rest. Velocities are for the γ ray of 77.3 keV. The splitting has the sign of eQVzz, for the ground level's tabulated quadrupole moment Q of +547 mb (Stone, IAEA, INDC(NDS)-0833, 2021).", "At Au the isomer shift comes out as +5.21 mm/s.", "At Au the calculation gives a contact hyperfine field of −22.6 T, counted as positive along the crystal's net spin moment.", "By Löwdin's projections in the DFT code, Au's d orbitals hold 9.62 electrons, and dxy + dx²−y² − (dxz + dyz)/2 − dz² is −0.05, with z along the axis of Vzz. These counts move charge from anions to cations, so they compare only between sites with like neighbours, and to about 0.03 electron. A positive imbalance makes Vzz more positive, but uneven p orbitals, which aren't counted, often outweigh it.", "The isomer shift is against a source in Pt, from the density at the nucleus by a straight line that is fitted to the measured shifts of 12 sites. It misses those by nearly a fifth of their range, so the shift isn't given as a value.", "The remaining notes are on the crystal's structure and ground state.", "The magnetic order is undecided, since the lowest states are too close to rank with confidence. DFT often gives a metal weak moments that the real one lacks, so this one's may not be real."]}, "run_times": {"this_property": ["r²SCAN single point with electric field gradients (8 atoms, 3,240 k-points, spin-polarised): 2.8 min on 16 vCPUs (Intel Xeon).", "r²SCAN single point with electric field gradients on a coarser k-mesh as a check (8 atoms, 1,440 k-points, spin-polarised): 1.9 min on 4 vCPUs (Intel Xeon).", "r²SCAN single point (8 atoms, 972 k-points, spin-polarised): 22 s on 16 vCPUs (AMD EPYC).", "Together these used 57 vCPU-minutes."]}}